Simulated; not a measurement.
{"formula": "TiGa", "space_group": "P4/mmm", "property": "plasma frequency and Fermi velocity", "method": {"name": "r²SCAN", "program": "The DFT code and BoltzTraP2 26.3.1", "known_error": "In our tests on 28 metals, its plasma frequencies missed the measured ones by 13% in the median and were mostly too high, most of all in the magnets Fe and FeSn, at 1.7 and 2.6 times the measured."}, "notes": ["BoltzTraP2 interpolated the bands from 540 irreducible k-points. The sums over the Fermi surface are at 300 K, without spin–orbit coupling. The plasma frequency is Drude's, unscreened. All electrons are taken to have one mean free path λ, which isn't calculated. Correlations that make electrons heavier are left out."], "values": {"plasma_frequency_eV": 5.04, "rms_fermi_velocity_1e5_m_per_s": 4.97, "resistivity_times_mean_free_path_1e-16_ohm_m2": 9.9, "lowest_plasma_frequency_eV": 4.44, "highest_plasma_frequency_eV": 5.31, "resistivity_times_mean_free_path_along_best_axis_1e-16_ohm_m2": 8.92, "resistivity_times_mean_free_path_along_worst_axis_1e-16_ohm_m2": 12.7}, "structure": {"cell": {"a": 2.795, "c": 3.95}, "sites": [["Ti", "1a", 0, 0, 0], ["Ga", "1d", 0.5, 0.5, 0.5]], "relaxed_in": "r²SCAN", "starting_structure": "a calculated one from the Materials Project"}, "ground_state": {"method": "r²SCAN", "program": "dft", "energy_above_hull_meV_per_atom": 0, "magnetic_order": "none"}, "notes_on_the_results": {"notes": ["The plasma frequency is 5.31 eV in the ab plane and 4.44 along c, with a root mean square of 5.04.", "The resistivity times λ is 8.92 × 10⁻¹⁶ Ω m² in the ab plane and 12.7 along c, with a harmonic mean of 9.90."]}, "run_times": {"this_property": ["r²SCAN single point with band energies, 3 runs (2 atoms, 1,372 k-points): from 3 s (bands at 320 k-points) to 7 s (bands at 540 k-points) on 4 vCPUs, summing to 15 s.", "BoltzTraP2, band interpolation and Boltzmann transport, 2 runs (2 atoms, 4 bands): 9 s (220 irreducible k-points) and 9 s (540 irreducible k-points) on 4 vCPUs (Intel Xeon).", "Together these used 2.2 vCPU-minutes."]}}